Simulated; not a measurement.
{"formula": "LaRhPdSnSb", "space_group": "P4/nmm", "property": "plasma frequency and Fermi velocity", "method": {"name": "r²SCAN", "program": "The DFT code and BoltzTraP2 26.3.1", "known_error": "In our tests on 28 metals, its plasma frequencies missed the measured ones by 13% in the median and were mostly too high, most of all in the magnets Fe and FeSn, at 1.7 and 2.6 times the measured."}, "notes": ["BoltzTraP2 interpolated the bands from 594 irreducible k-points. The sums over the Fermi surface are at 300 K, without spin–orbit coupling. The plasma frequency is Drude's, unscreened. All electrons are taken to have one mean free path λ, which isn't calculated. Correlations that make electrons heavier are left out."], "values": {"plasma_frequency_eV": 4.43, "rms_fermi_velocity_1e5_m_per_s": 6.11, "resistivity_times_mean_free_path_1e-16_ohm_m2": 15.9, "lowest_plasma_frequency_eV": 3.44, "highest_plasma_frequency_eV": 4.85, "resistivity_times_mean_free_path_along_best_axis_1e-16_ohm_m2": 13.5, "resistivity_times_mean_free_path_along_worst_axis_1e-16_ohm_m2": 24.8}, "structure": {"origin_choice": 2, "cell": {"a": 4.565, "c": 10.671}, "sites": [["La", "2c", 0.25, 0.25, 0.2443], ["Rh", "2c", 0.25, 0.25, 0.6249], ["Pd", "2a", 0.75, 0.25, 0], ["Sn", "2b", 0.75, 0.25, 0.5], ["Sb", "2c", 0.25, 0.25, 0.8641]], "relaxed_in": "r²SCAN", "starting_structure": "a calculated one from the Open Quantum Materials Database"}, "ground_state": {"method": "r²SCAN", "program": "dft", "energy_above_hull_meV_per_atom": 7, "magnetic_order": "none"}, "notes_on_the_results": {"notes": ["The plasma frequency is 4.85 eV in the ab plane and 3.44 along c, with a root mean square of 4.43. On their own k-mesh, these sums have 0.45 states per eV and atom at the Fermi level.", "The resistivity times λ is 13.5 × 10⁻¹⁶ Ω m² in the ab plane and 24.8 along c, with a harmonic mean of 15.9."]}, "run_times": {"this_property": ["r²SCAN single point with band energies (10 atoms, 196 k-points, bands at 40 k-points): 20 s on 4 vCPUs (AMD EPYC).", "r²SCAN single point with band energies, 6 runs (10 atoms, 196 k-points): from 9 s (bands at 228 k-points) to 25 s (bands at 320 k-points) on 16 vCPUs (AMD EPYC), summing to 1.8 min.", "BoltzTraP2, band interpolation and Boltzmann transport, 4 runs (10 atoms): from 5 s (7 bands, 40 irreducible k-points) to 8 s (7 bands, 594 irreducible k-points) on 4 vCPUs (AMD EPYC), summing to 24 s.", "Together these used 32 vCPU-minutes."]}}